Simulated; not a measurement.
{"formula": "LaY2MgCo", "space_group": "P4/mmm", "property": "relaxed structure and formation energy", "method": {"name": "r²SCAN", "program": "dft", "known_error": "On magnetic metals in our tests, it missed measured formation enthalpies by 0.08 eV per atom and volumes by 2% on average. Its competing phases and elements may have used any of our builds. Put on one zero, their energies agreed within 0.13 meV per atom in nine of ten, but about one magnetic run in fifty ended in another state."}, "notes": ["A learned potential took the relaxation's first steps, and DFT finished it. No distortion of lower symmetry was looked for, except any that an order of spins or orbitals brings, so the crystal may be unstable against one.", "The hull is built from a list of measured and predicted phases of these elements, in the same method. Most of those were relaxed by a learned potential and then loosely by DFT, which in a few left the potential's cell as it was.", "In our tests the cohesive energies of 22 transition metals missed by 0.4 eV per atom on average, and a compound carries its elements' errors in proportion.", "The states at the Fermi level are averaged over about 0.1 eV.", "Our list of phases has no other structure of this formula, so none was compared.", "r²SCAN puts the magnetic metals Cr, Fe and Co too low in energy beside many of their compounds, so one that has been made can seem unstable, most of all where that element is among its competing phases. In our tests, the formation energies of CoSb, Co₂P, Zr₂Co, HfCo₂, FeGe, FeSi and Cr₃Si lay about 0.1 to 0.2 eV per atom above measured ones, but those of Pt's alloys with Cr or Fe (CrPt₃, FePt, FePt₃ and Fe₃Pt) lay about as far below."], "caution": "Some of these results are doubtful; see the notes after them.", "values": {"formation_energy_eV_per_atom": 0.013, "energy_above_hull_meV_per_atom": 114, "cohesive_energy_eV_per_atom": 3.71, "band_gap_eV": 0.0, "states_at_fermi_level_per_eV_per_atom": 1.3, "unenhanced_sommerfeld_coefficient_mJ_per_K2_per_mol_of_atoms": 3.06, "density_g_per_cm3": 4.5, "volume_Å3_per_atom": 29.5, "magnetic_order": "ferromagnetic", "kind_of_order_is_decided_in_this_method": false, "net_moment_μB_per_formula_unit": 0.47, "dimensions_of_bonding": 3, "is_polar": false, "nearest_neighbours_Å": {"La–Co": 2.58, "Y–Co": 2.67, "Y–Mg": 3.72}, "neighbours": {"La": "2 Co at 2.58 Å (180° apart), 8 Y at 3.72 Å and 4 Mg at 3.78 Å", "Y": "2 Co at 2.67 Å (180° apart), 4 La at 3.72 Å and 4 Mg at 3.72 Å", "Mg": "8 Y at 3.72 Å and 4 La at 3.78 Å [cuboctahedron]", "Co": "2 La at 2.58 Å and 4 Y at 2.67 Å"}, "shortest_distances_of_other_pairs_Å": {"Y–Y": 3.78}, "lowest_mixture_of_other_formulas": [{"formula": "YCo", "space_group": "R-3m", "share_of_atoms": 0.35, "formation_energy_eV_per_atom": -0.116, "structure_is_from": "the Materials Project"}, {"formula": "Y9Mg4Co", "space_group": "P6_3/mmc", "share_of_atoms": 0.35, "formation_energy_eV_per_atom": -0.093, "structure_is_from": "OQMD"}, {"formula": "La4Mg", "space_group": "I4/mmm", "share_of_atoms": 0.167, "formation_energy_eV_per_atom": -0.065, "structure_is_from": "the Materials Project"}, {"formula": "LaMg", "space_group": "Pm-3m", "share_of_atoms": 0.133, "formation_energy_eV_per_atom": -0.125, "structure_is_from": "the Materials Project"}], "energy_above_that_mixture_meV_per_atom": 114}, "structure": {"cell": {"a": 5.344, "c": 5.165}, "sites": [["La", "1a", 0, 0, 0], ["Y", "2e", 0, 0.5, 0.5], ["Mg", "1c", 0.5, 0.5, 0], ["Co", "1b", 0, 0, 0.5]], "relaxed_in": "r²SCAN", "before_relaxation": {"source": "a calculated one from the Alexandria database", "space_group": "P4/mmm", "cell": {"a": 5.329, "c": 5.24}, "sites": [["La", "1a", 0, 0, 0], ["Y", "2e", 0, 0.5, 0.5], ["Mg", "1c", 0.5, 0.5, 0], ["Co", "1b", 0, 0, 0.5]]}}, "notes_on_the_results": {"notes": ["Another state ties with parallel spins, which are shown by convention.", "The formation energy is relative to double hcp La, hcp Y (ferromagnetic in r²SCAN, unlike the real metal; the moments lower that metal by about 40 meV per Y atom), hcp Mg and ferromagnetic fcc Co (lower in r²SCAN than its usual form).", "The magnetic order is undecided, since the lowest states are too close to rank with confidence. DFT often gives a metal weak moments that the real one lacks, so this one's may not be real."]}, "run_times": {"relaxation_and_ground_state": ["The learned potential PET-OMat, first guess at the structure, which DFT may not use (5 atoms): 8 s on 4 vCPUs (AMD EPYC).", "r²SCAN single point, 14 runs: from 10 s (5 atoms, 54 k-points, spin-polarised) to 3.8 min (10 atoms, 144 k-points, spin-polarised, light settings) on 4 vCPUs (Intel Xeon), summing to 13 min.", "r²SCAN single point (10 atoms, 294 k-points, spin-polarised): 12 s on 16 vCPUs (AMD EPYC).", "r²SCAN relaxation (5 atoms, 250 k-points, spin-polarised, 5 steps): 2.0 min on 4 vCPUs (Intel Xeon).", "r²SCAN single point with band energies (5 atoms, 588 k-points, bands at 153 k-points, spin-polarised): 17 s on 16 vCPUs (Intel Xeon).", "Together these used 67 vCPU-minutes."]}}